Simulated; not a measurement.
{"formula": "ZnSnP14", "space_group": "Pnma", "property": "point defect", "of": {"defect": "Ge on P's site", "site": ["P", "8d", 0.0239, 0.5776, 0.8521]}, "method": {"name": "HSE06 supercell at one k-point, with the atoms held where r²SCAN left them after a search in PBEsol, and corrected for its size", "program": "VASP 6.6.1, with our DFT code for the band gap and the permittivities, and pydefect 0.10.1 for the correction", "known_error": "Only two deep acceptors' levels were checked, which were 0.06 and 0.13 eV deeper than measured."}, "notes": ["Charges from +1 to −1 were calculated, in a supercell of 64 atoms whose images lie 9.8 Å apart. There, at one mean-value k-point, away from Γ, VASP relaxed ten defect structures with PBEsol, and then, with r²SCAN, the best at each charge that the defect held. A relaxation stops, often at its first step in the second functional, once it is predicted to gain under 4 meV more in the first or 8 meV in the second, and that gain is counted. One that runs out of steps may have up to 50 meV left. The size correction (after Kumagai and Oba) uses a static permittivity of 9 to 29 by axis. Of three sites it is on the one that is lowest at a charge of −1, by 0.06 and 0.17 eV in PBEsol. Its other charges were started only there, and on another site its levels may differ. Of the nine sites that P has, only three were calculated.", "VASP then ran HSE06 on three of the defect's structures and on the perfect cell, with the atoms held. Those are the states that were stable in r²SCAN or might become so, and the hybrid hasn't tested any other charge. The valence-band top is the perfect cell's highest level, moved by r²SCAN's step from its k-point to the true top, and the gap of 1.9 eV is HSE06's by our DFT code. These values leave out spin–orbit coupling, which hardly changes the ground state's gap.", "Only the nearest neighbours are listed, so longer bonds may be left out.", "The remaining notes are on the crystal's structure and ground state.", "The gap in r²SCAN is typically 20 to 30% too narrow, by our tests."], "structure": {"cell": {"a": 12.928, "b": 9.809, "c": 10.717}, "sites": [["Zn", "4c", 0.1728, 0.25, -0.0061], ["Sn", "4c", 0.3252, 0.25, 0.5936], ["P", "4c", 0.0262, 0.25, 0.8453], ["P", "4c", 0.0951, 0.25, 0.3946], ["P", "4c", 0.3168, 0.25, 0.8468], ["P", "4c", 0.4516, 0.25, 0.2228], ["P", "8d", 0.0239, 0.5776, 0.8521], ["P", "8d", 0.0573, 0.0825, 0.7135], ["P", "8d", 0.0874, 0.5773, 0.4101], ["P", "8d", 0.1434, 0.0523, 0.1242], ["P", "8d", 0.1869, 0.0785, 0.3204]], "relaxed_in": "r²SCAN", "starting_structure": "a calculated one from the Materials Project"}, "values": {"host_band_gap_eV": 1.89, "stable_charges": [1, 0, -1], "transition_levels": [{"charges": "+1/0", "above_valence_band_eV": 0.18, "below_conduction_band_eV": 1.71}, {"charges": "0/-1", "above_valence_band_eV": 0.51, "below_conduction_band_eV": 1.37}]}, "ground_state": {"method": "r²SCAN", "program": "our DFT code", "energy_above_hull_meV_per_atom": 0, "magnetic_order": "none"}, "notes_on_the_results": {"notes": ["As the Fermi level rises through the gap, the defect's charge goes from +1 to 0, then −1. (+1/0) lies 0.18 eV above the valence-band top and 1.71 eV below the conduction-band bottom. (0/−1) lies 0.51 eV above the valence-band top and 1.37 eV below the conduction-band bottom.", "Counting from the valence-band top, the study from r²SCAN's energies, in the same gap, has (+1/0) at 0.24 eV; (0/−1) at 0.55 eV. Not all of that study's levels are settled.", "At a charge of −1, it has 3 P at 2.37 Å, where P had 3 P at 2.20 Å, and lies 0.3 Å off the site. At a charge of 0, with one unpaired electron and 41% of the atoms' spin on one Ge, it has 3 P at 2.36 Å, where P had 3 P at 2.20 Å. At a charge of +1, it has 3 P at 2.34 Å, where P had 3 P at 2.20 Å."]}, "run_times": {"this_property": ["Our DFT code, r²SCAN single point (64 atoms, 8 k-points): 13 s on 16 vCPUs (AMD EPYC).", "Our DFT code, HSE06 single point with band energies (64 atoms, 4 k-points, bands at 1 k-point): 4.7 min on 32 vCPUs (AMD EPYC).", "Our DFT code, r²SCAN single point with band energies (64 atoms, 3×3×3 k-mesh, bands at 4 k-points): 23 s on 16 vCPUs (AMD EPYC).", "Our DFT code, r²SCAN DFPT Γ-point phonons, permittivity and Born charges with their ground state (64 atoms, 24 k-points, further k-points of its own for the field's response): 15 min on 16 vCPUs (AMD EPYC).", "Our DFT code, r²SCAN DFPT Γ-point phonons with their ground state (64 atoms, 72 k-points): 50 min on 16 vCPUs (AMD EPYC).", "pydefect, finite-size charge corrections, 11 runs: 2 to 3 s each on 4 vCPUs (AMD EPYC), summing to 32 s.", "Its runs, timed or not, include those on the perfect crystal, and the semilocal search for the defect's structures."]}}